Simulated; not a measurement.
{"formula": "Bi3(TeO6)(BO3)", "space_group": "P6_3", "property": "relaxed structure and ground state", "method": {"name": "PBE", "program": "dft", "in_general": "The crystal is relaxed with density functional theory in a plane-wave PAW code, using PBE, a GGA functional, with spin. DFT starts from a learned potential's guess (PET-MAD or PET-OMat) where that lies near the starting structure, and from the starting structure too where the guess goes far. A few collinear magnetic orders are tried wherever a moment survives, and the relaxation keeps the starting symmetry unless such an order lowers it. All this is at 0 K, for perfectly ordered crystals, without zero-point energy, spin–orbit coupling, a Hubbard U or long-range dispersion forces.", "caveats": ["Spin–orbit coupling, which is left out, may narrow this gap. In our tests on 266 insulators with bismuth, pooled over methods from PBE and r²SCAN to hybrids and G₀W₀, it took 0.45 eV off the gap in the median, and up to 1.7."]}, "values": {"volume_Å3_per_atom": 14.63, "density_g_per_cm3": 7.37, "formation_energy_eV_per_atom": -1.428, "band_gap_eV": 2.68, "least_direct_gap_eV": 2.82, "magnetic_order": "none"}, "structure": {"cell": {"a": 8.97, "c": 5.879}, "sites": [["Bi", "6c", 0.0447, 0.3446, 0], ["B", "2a", 0, 0, 0.1897], ["Te", "2b", "1/3", "2/3", 0.5258], ["O", "6c", 0.0811, 0.1781, 0.6854], ["O", "6c", 0.1265, 0.5852, 0.7171], ["O", "6c", 0.2151, 0.7538, 0.3346]], "relaxed_in": "PBE", "starting_structure": "a measured one from the Crystallography Open Database", "before_relaxation": {"space_group": "P6_3", "cell": {"a": 8.751, "c": 5.898}, "sites": [["Bi", "6c", 0.0479, 0.3462, 0], ["B", "2a", 0, 0, 0.1819], ["Te", "2b", "1/3", "2/3", 0.5256], ["O", "6c", 0.0804, 0.1813, 0.6736], ["O", "6c", 0.126, 0.5853, 0.7111], ["O", "6c", 0.2135, 0.7536, 0.339]]}}, "measured": ["Measured at an unlisted temperature: a = 8.751 Å and c = 5.898 Å (Xia et al., Journal of the American Chemical Society, 2016; COD 4125285). The relaxed volume is 4.7% larger. In the measured cell, the relaxed fractional coordinates put every atom within 0.06 Å of its measured place."], "notes_on_the_results": {"notes": ["Relaxed Bi₃(TeO₆)(BO₃): space group P6_3, 28 atoms in the primitive cell, 14.63 Å³ per atom, 7.37 g/cm³", "Neighbours: Bi has 6 O at 2.26 to 2.53 Å. B has 3 O at 1.39 Å. Te has 6 O (3 at 1.96 and 3 at 1.97 Å) [TeO₆ octahedron, angles 83 to 97°]. O1 has 1 B at 1.39 Å and 2 Bi at 2.32 and 2.50 Å. O2 has 1 Te at 1.97 Å and 2 Bi at 2.31 and 2.53 Å. O3 has 1 Te at 1.96 Å and 2 Bi at 2.26 and 2.52 Å.", "Formation energy: −1.428 eV per atom, from rhombohedral Bi (space group R-3m), α-rhombohedral B (space group R-3m), trigonal Te (space group P3_121) and O₂ molecules.", "Magnetism: no moments survive from a start with parallel spins.", "Band gap (PBE): 2.68 eV, indirect, from a point near k = (0, 0, 0.16) to a point near k = (0, 0, 0.38). At their nearest, the two edges' k-points lie 0.23 Å⁻¹ apart. The least direct gap is 2.82 eV, at a point near k = (0, 0, 0.29). Spin–orbit coupling, which is left out, may narrow this gap. In our tests on 266 insulators with bismuth, pooled over methods from PBE and r²SCAN to hybrids and G₀W₀, it took 0.45 eV off the gap in the median, and up to 1.7. Here k is in the reciprocal axes of the conventional cell."]}, "run_times": {"this_calculation": ["PBE single point, 2 runs (28 atoms): 26 s (36 k-points, spin-polarised) and 44 s (175 k-points) on 4 vCPUs (Intel Xeon).", "PBE relaxation (28 atoms, 36 k-points, 7 steps): 51 s on 4 vCPUs (Intel Xeon).", "PBE single point with band energies (28 atoms, 36 k-points, bands at 54 k-points): 34 s on 16 vCPUs (AMD EPYC).", "PBE single point with band energies (28 atoms, 36 k-points, bands at 23 k-points): 63 s on 4 vCPUs (Intel Xeon).", "Together these used 21 vCPU-minutes."]}}